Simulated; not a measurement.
{"formula": "In7Se10", "space_group": "R32", "property": "spin–orbit splittings at the band edges", "method": {"name": "r²SCAN with spin–orbit coupling", "program": "dft", "known_error": "In our tests on 11 semiconductors with no atom heavier than tellurium, r²SCAN's split-off energies were typically 5% under the measured ones (in Carrier and Wei, arXiv:cond-mat/0403409), while its gaps are usually too narrow, and its spin splittings have had only one test against measurement (Sakano et al., arXiv:1205.3005)."}, "notes": ["The bands, and so the gap, were made self-consistent with spin–orbit coupling, with no atom moved.", "Coordinates of k are in the reciprocal axes of the conventional cell.", "The remaining notes are on the crystal's structure and ground state.", "The gap in r²SCAN+rVV10 is typically 20 to 30% too narrow, by our tests."], "values": {"r²SCAN_gap_without_the_coupling_eV": 1.52, "r²SCAN_gap_with_the_coupling_eV": 1.5, "valence_top_at": "zone-boundary point k = (0.5, 0, 0.5)", "conduction_bottom_at": "Γ", "valence_spin_splitting_meV": 0, "valence_spin_splitting_coefficient_α_eV_Å": 0.05, "conduction_spin_splitting_meV": 0, "conduction_spin_splitting_coefficient_α_eV_Å": 0.12}, "structure": {"cell": {"a": 13.913, "c": 17.938}, "sites": [["In", "6c", 0, 0, 0.0766], ["In", "18f", -0.0008, 0.5753, 0.7485], ["In", "18f", 0.0881, 0.8915, 0.2708], ["Se", "6c", 0, 0, 0.3336], ["Se", "9d", 0.3984, 0, 0], ["Se", "9e", 0.8357, 0, 0.5], ["Se", "18f", 0.031, 0.5689, 0.3966], ["Se", "18f", 0.0448, 0.1936, 0.132]], "relaxed_in": "r²SCAN+rVV10", "starting_structure": "a guess, made by putting other elements into another crystal's structure, and relaxing or resizing it with learned potentials"}, "ground_state": {"method": "r²SCAN+rVV10", "program": "dft", "energy_above_hull_meV_per_atom": 10, "magnetic_order": "none"}, "notes_on_the_results": {"notes": ["Without the coupling, neither edge is a threefold level that lies clear of the other bands, so no split-off energy is given.", "Spins at the valence edge: the band's two branches lie within 1 meV of each other. Near the zone-boundary point k = (0.5, 0, 0.5) they part by 2αk, with a linear coefficient α of 0.05 eV Å roughly along [2 1 0], under 0.05 along [0 1 0], and next to nothing at right angles to both. The spins mix Rashba's pattern with Dresselhaus's. Their component along any one axis makes up at most 76% of their squared length, with each direction of k weighted by its splitting squared. The points that are equivalent to it, or nearly, have other axes, and over them all the share is 34%. Rashba's pattern makes up 21% of the spins' squared length, with the same weights.", "Spins at the conduction edge: the band's two branches lie within 1 meV of each other. Near Γ they part by 2αk, with a linear coefficient α of 0.12 eV Å along [0 0 1] and next to nothing across it. The spins point towards the point or away from it, in a radial pattern, one way where k lies along [0 0 1] and the other way where it lies across that. Their component along any one axis makes up at most 89% of their squared length, with each direction of k weighted by its splitting squared. Rashba's pattern makes up 0% of the spins' squared length, with the same weights."]}, "run_times": {"this_property": ["r²SCAN single point (34 atoms, 3×3×3 k-mesh): 57 s on 4 vCPUs (AMD EPYC).", "r²SCAN single point (34 atoms, 54 k-points): 34 s on 16 vCPUs (AMD EPYC).", "r²SCAN single point with band energies, 2 runs (34 atoms, 3×3×3 k-mesh): 40 s (bands at 19 k-points) and 48 s (bands at 25 k-points) on 16 vCPUs (AMD EPYC).", "r²SCAN+SOC single point with band energies (34 atoms, 3×3×3 k-mesh, with a search for the band edges over many further k-points): 5.7 min on 16 vCPUs (AMD EPYC).", "Together these used 2.1 vCPU-hours."]}}